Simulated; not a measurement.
{"formula": "MgGa2S4", "space_group": "I-4", "property": "refractive index and optical absorption", "method": {"name": "r²SCAN by independent particles, moved to HSE06's gap, without excitons, local fields, phonons or spin–orbit coupling", "program": "dft", "known_error": "In our tests on 54 crystals with direct gaps over 1.2 eV, it missed the refractive index measured below the gap by 3% on average, while Abbe numbers were about a quarter too high, and absorption near the edge was often only half the measured."}, "notes": ["The onsets share the error of HSE06's gap. In our tests on 150 semiconductors to which it gave 1 to 4 eV, HSE06 missed the measured gap by 0.3 eV on average, and was up to about 1 eV too narrow in ionic ones.", "The remaining notes are on the crystal's structure and ground state.", "The gap in r²SCAN is typically 20 to 30% too narrow, by our tests."], "values": {"refractive_index_at_long_wavelengths": 2.21, "electronic_permittivity": 4.9, "refractive_index_at_589_nm": 2.3, "refractive_index_at_589_nm_by_polarisation": {"across c": 2.3, "along c": 2.31}, "birefringence_at_long_wavelengths": 0.009, "birefringence_at_589_nm": 0.014, "abbe_number": 20, "onset_of_direct_absorption_at_1_per_μm_eV": 3.97, "onset_above_band_gap_eV": 0.06, "onset_of_direct_absorption_at_10_per_μm_eV": 4.59, "direct_absorption_at_589_nm_per_μm": 0, "efficiency_of_an_ideal_solar_cell_0.5_μm_thick_by_direct_absorption_percent": 0.0}, "structure": {"cell": {"a": 5.519, "c": 10.216}, "sites": [["Mg", "2a", 0, 0, 0], ["Ga", "2b", 0, 0, 0.5], ["Ga", "2c", 0, 0.5, 0.25], ["S", "8g", 0.2345, 0.239, 0.3682]], "relaxed_in": "r²SCAN", "starting_structure": "a calculated one from the Alexandria database"}, "ground_state": {"method": "r²SCAN", "program": "dft", "energy_above_hull_meV_per_atom": 6, "magnetic_order": "none"}, "notes_on_the_results": {"notes": ["Every transition is moved up by 0.55 eV, which makes the least direct gap 3.91 eV, as in HSE06. That is also its band gap.", "The transition across r²SCAN's least direct gap, at Γ, is allowed: its Kane energy 2|p|²/m is 3.49 eV, as a mean over polarisations (0.00 across c and 10 along c). Another strong transition lies only 0.07 eV higher, and isn't counted.", "The polarisations' onsets lie close together: their spread, from where one reaches 1 per μm to where all do, is 0.07 eV.", "Up to 11 eV, the mean ε₂, smoothed by 0.1 eV, has a peak of 9.1 at 7.3 eV.", "The remaining notes are on the crystal's structure and ground state.", "The crystal lies 6 meV per atom above another structure of this formula, one from the Materials Project in space group C2/c."]}, "run_times": {"this_property": ["HSE06 single point with band energies (7 atoms, 32 k-points, bands at 4 k-points): 10 s on 16 vCPUs (AMD EPYC).", "r²SCAN single point with independent-particle optics (7 atoms, 5×5×5 k-mesh, 60 bands, k·p interpolation between the k-points): 23 s on 4 vCPUs (AMD EPYC).", "r²SCAN single point with independent-particle optics (7 atoms, 5×5×5 k-mesh, 1 k-point for the optics, 14 empty bands): 10 s on 4 vCPUs (AMD EPYC).", "Together these used 4.9 vCPU-minutes."]}}